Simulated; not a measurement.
{"formula": "Na2PuSe2S", "space_group": "C2/m", "property": "refractive index and optical absorption", "method": {"name": "r²SCAN by independent particles, moved to HSE06's gap, without excitons, local fields, phonons or spin–orbit coupling", "program": "dft", "known_error": "We have no test on magnets, and in our tests on 54 other crystals with direct gaps over 1.2 eV, it missed the refractive index measured below the gap by 3% on average."}, "notes": ["Spin–orbit coupling, which is left out, splits a partly filled f shell, and may change the gap and this spectrum markedly.", "The onsets share the error of HSE06's gap. We have no test on such magnets, and in our tests on four magnetic dioxides of actinides HSE06 missed the measured gap by 0.3 eV on average.", "The remaining notes are on the crystal's structure and ground state.", "A partly filled 5f shell has several states in r²SCAN, and a calculation can end in one that is up to 0.1 eV per atom above the lowest, with another gap and another ranking of the magnetic orders.", "r²SCAN puts the filled 5f levels of plutonium too high and the empty ones too low, so the real gap may be much wider than r²SCAN's.", "r²SCAN can choose the wrong magnetic order, or give one to a crystal that really has none."], "caution": "Some of these results are doubtful; see the notes after them.", "structure": {"cell": {"a": 7.155, "b": 12.461, "c": 7.156, "beta": 110.04}, "sites": [["Na", "2a", 0, 0, 0], ["Na", "2d", 0, 0.5, 0.5], ["Na", "4g", 0, 0.3466, 0], ["Pu", "4h", 0, 0.1622, 0.5], ["Se", "8j", 0.2461, 0.1773, 0.2656], ["S", "4i", 0.2154, 0, 0.7244]], "relaxed_in": "r²SCAN", "starting_structure": "a calculated one from the Open Quantum Materials Database"}, "values": {"refractive_index_at_long_wavelengths": 2.54, "electronic_permittivity": 6.47, "refractive_index_at_589_nm": 2.67, "refractive_index_at_589_nm_by_polarisation": {"at 11° from c": 2.56, "at 31° from a": 2.71, "along b": 2.73}, "birefringence_at_long_wavelengths": 0.369, "birefringence_at_589_nm": 0.177, "abbe_number": null, "onset_of_direct_absorption_at_1_per_μm_eV": 1.5, "onset_above_band_gap_eV": 0.22, "onset_of_direct_absorption_at_10_per_μm_eV": 1.78, "direct_absorption_at_589_nm_per_μm": 20, "efficiency_of_an_ideal_solar_cell_0.5_μm_thick_by_direct_absorption_percent": 26.3}, "ground_state": {"method": "r²SCAN", "program": "dft", "energy_above_hull_meV_per_atom": 3, "magnetic_order": "ferromagnetic", "kind_of_order_is_decided_in_this_method": false}, "notes_on_the_results": {"notes": ["Every transition is moved up by 0.93 eV, which makes the least direct gap 1.46 eV, as in HSE06. The band gap in HSE06 is 1.28 eV, and without phonons nothing is absorbed between the two.", "The transition across r²SCAN's least direct gap, at Γ, is forbidden or nearly so: its Kane energy 2|p|²/m is under 0.01 eV. No transition at that point up to 3.0 eV higher has a mean Kane energy of 1 eV.", "Some polarisation reaches 1 per μm at 1.47 eV, and at 1.64 eV all of them do, a spread of 0.17 eV. The first polarisation lies along b and the last at 42° from c, 90° apart.", "Up to 8 eV, the mean ε₂, smoothed by 0.1 eV, has peaks of 4.0 at 2.1 eV, 5.2 at 4.8 eV and 5.3 at 6.0 eV.", "Light of 589 nm lies above the direct gap, so the index there is the real part of a complex one, which we haven't tested and which can change fast with the wavelength. The mean index doesn't rise from 656 nm to 486, where it is 2.80 and 2.46, so it has no Abbe number.", "Sunlight (AM1.5G) offers 36.4 mA/cm² above the band gap of 1.28 eV, of which a film 500 nm thick on a mirror, with no reflection at its front, absorbs 29.2 by direct transitions. With only the radiative loss of a perfect absorber with that gap, a film's efficiency would be 26.3%. That is as uncertain as the absorption near the edge.", "The shift exceeds the gap that it corrects, so the strength of the absorption near the edge is uncertain. Where that absorption is strong, the index is uncertain too, even at long wavelengths. In a magnet one shift for all transitions is crude, and those within an ion's own shell, which colour many such crystals, are missing. With Pu, spin–orbit coupling could lower the edge by anything from almost nothing to about 1.2 eV, and no value from this spectrum is corrected for that. If p, d or f levels of Pu form a band edge, spin–orbit coupling mixes them, which can brighten a weak or forbidden transition, though not one that parity forbids, and can shrink the spread between polarisations. r²SCAN misplaces the f levels of Pu, so the transitions from or to them are unreliable.", "The remaining notes are on the crystal's structure and ground state.", "The ground state's moments on plutonium are the spins alone, without the orbital moments that spin–orbit coupling brings. The real moments on plutonium, and their order, may be quite different, or they may vanish.", "The magnetic order is undecided, since the lowest states are too close to rank with confidence.", "The gap depends on the order: in r²SCAN and on the same k-points, another state, with opposed spins and no net moment, has a gap that is 0.07 eV wider."]}, "run_times": {"this_property": ["HSE06 single point with band energies, 2 runs (12 atoms, 3×3×3 k-mesh, bands at 9 k-points, spin-polarised): 7.3 to 9.8 min each on 16 vCPUs (Intel Xeon).", "PBEsol+U single point, with its SCF unconverged (12 atoms, 8 k-points, spin-polarised): 57 s on 4 vCPUs (Intel Xeon).", "PBEsol+U single point, 2 runs (12 atoms, 8 k-points, spin-polarised): 12 s to 3.1 min each on 4 vCPUs (Intel Xeon).", "PBEsol+U search for the lowest filling of the orbitals (12 atoms, 8 k-points, spin-polarised, light settings): 3.0 min on 4 vCPUs (Intel Xeon).", "r²SCAN single point with independent-particle optics, 2 runs (12 atoms, 192 k-points, spin-polarised): 2.7 min (1 k-point for the optics, 43 empty bands) and 20 min (79 empty bands, k·p interpolation between the k-points) on 16 vCPUs (Intel Xeon).", "Together these used 11 vCPU-hours."]}}